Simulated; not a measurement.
{"formula": "Na3Pm3HfS8", "space_group": "R-3m", "property": "relaxed structure and formation energy", "method": {"name": "r²SCAN+rVV10", "program": "our DFT code"}, "notes": ["A learned potential took the relaxation's first steps, and DFT finished it. No distortion of lower symmetry was looked for, except any that an order of spins or orbitals brings, so the crystal may be unstable against one.", "The values with spin–orbit coupling rest on a further run, with no atom moved. All the others leave it out.", "The hull is built from a list of measured and predicted phases of these elements, in the same method. Most of those were relaxed by a learned potential and then loosely by DFT, which in a few left the potential's cell as it was.", "The density takes Pm's mass number as 145.", "A label such as S1 counts that element's sites, in the structure's order.", "Our list of phases has no other structure of this formula, so none was compared.", "Pm is calculated as trivalent, with its 4f electrons held in the core, so their moment and levels are left out. Its PAW file is pslibrary's, regenerated with an added f projector that was set by agreement with VASP.", "Holding 4f in the core leaves false steps in formation energy from one lanthanide to the next. The energy above the hull mostly cancels these steps. A frozen 4f shell overstates the lanthanides' contraction. In our r²SCAN tests against measured cells, insulators' volumes were typically 2% too large with Pr or Nd and 1 to 2% too small with Dy to Tm, against 0.5% too large with Y, La or Lu.", "Promethium has no stable isotope, so this crystal is radioactive.", "The gap in r²SCAN+rVV10 is usually too narrow, but the 4f levels that are left out, above all Pr's and Tb's, can really lie inside a wide gap, and make the real one narrower still.", "Its values with spin–orbit coupling are our DFT code's without it, plus the changes that VASP finds in r²SCAN, since our DFT code can't add it with our PAW files that hold 4f electrons in the core."], "values": {"formation_energy_eV_per_atom": -2.034, "energy_above_hull_meV_per_atom": 29, "band_gap_eV": 2.16, "gap_is_direct": true, "least_direct_gap_eV": 2.16, "density_g_per_cm3": 4.27, "volume_Å3_per_atom": 24.36, "magnetic_order_without_4f_moments": "none", "formation_energy_with_spin_orbit_eV_per_atom": -2.029, "band_gap_with_spin_orbit_eV": 2.11, "least_direct_gap_with_spin_orbit_eV": 2.11, "dimensions_of_bonding": 3, "is_polar": false, "nearest_neighbours_Å": {"Hf–S": 2.58, "Pm–S": 2.79, "Na–S": 2.88}, "neighbours": {"Na": "6 S at 2.88 Å [NaS₆ octahedron, angles 79 to 101°]", "Pm": "6 S (2 at 2.79 and 4 at 2.82 Å) [PmS₆ octahedron, angles 80 to 100°]", "Hf": "6 S at 2.58 Å [HfS₆ octahedron]", "S1": "3 Pm at 2.79 Å and 3 Na at 2.88 Å", "S2": "1 Hf at 2.58 Å, 2 Pm at 2.82 Å and 2 Na at 2.88 Å"}, "lowest_mixture_of_other_formulas": [{"formula": "NaPm5S8", "space_group": "I-4", "share_of_atoms": 0.467, "formation_energy_eV_per_atom": -2.34, "structure_is_by_analogy": true}, {"formula": "Na2HfS3", "space_group": "C2/m", "share_of_atoms": 0.4, "formation_energy_eV_per_atom": -1.726, "structure_is_by_analogy": true}, {"formula": "NaPmS2", "space_group": "R-3m", "share_of_atoms": 0.133, "formation_energy_eV_per_atom": -2.103, "structure_is_by_analogy": true}], "energy_above_that_mixture_meV_per_atom": 29}, "structure": {"cell": {"a": 8.002, "c": 19.767}, "sites": [["Na", "9d", 0.5, 0, 0.5], ["Pm", "9e", 0.5, 0, 0], ["Hf", "3a", 0, 0, 0], ["S", "6c", 0, 0, 0.254], ["S", "18h", 0.1534, 0.8466, 0.074]], "relaxed_in": "r²SCAN+rVV10", "before_relaxation": {"source": "a calculated one from the Alexandria database", "space_group": "R-3m", "cell": {"a": 8.042, "c": 20.233}, "sites": [["Na", "9d", 0.5, 0, 0.5], ["Pm", "9e", 0.5, 0, 0], ["Hf", "3a", 0, 0, 0], ["S", "6c", 0, 0, 0.2557], ["S", "18h", 0.1533, 0.8467, 0.0723]]}}, "notes_on_the_results": {"notes": ["Through its 6 S, Na shares edges with 4 Na, 4 Pm and 2 Hf, and corners with 6 Pm. Through its 6 S, Pm shares edges with 4 Na, 4 Pm and 2 Hf, and corners with 6 Na. Through its 6 S, Hf shares edges with 6 Na and 6 Pm.", "The formation energy is relative to bcc Na, double hcp Pm, hcp Hf and orthorhombic S₈.", "No moments survive from a start with parallel spins.", "The band gap is direct, at Γ.", "In VASP's r²SCAN, the gap with spin–orbit coupling is 2.15 eV, against 2.21 eV without it."], "on_the_method": {"known_error": "On compounds with a large volume per atom in our tests, it missed measured formation enthalpies by 0.06 eV per atom and volumes by 1.7% on average. Its competing phases and elements may have used any of our builds. Put on one zero, their energies agreed within 0.13 meV per atom in nine of ten, but about one magnetic run in fifty ended in another state."}}, "run_times": {"relaxation_and_ground_state": ["The learned potential PET-OMat, first guess at the structure, which DFT may not use (15 atoms): 8 s on 4 vCPUs (AMD EPYC).", "Our DFT code, r²SCAN+rVV10 single point, 2 runs (15 atoms): 20 s (3×3×3 k-mesh, spin-polarised) and 23 s (5×5×5 k-mesh) on 4 vCPUs (Intel Xeon).", "Our DFT code, r²SCAN+rVV10 relaxation (15 atoms, 3×3×3 k-mesh, 5 steps): 28 s on 4 vCPUs (Intel Xeon).", "Our DFT code, r²SCAN+rVV10 single point with band energies (15 atoms, 3×3×3 k-mesh, bands at 35 k-points): 7 s on 16 vCPUs (Intel Xeon).", "Our DFT code, r²SCAN+rVV10 single point with band energies (15 atoms, 3×3×3 k-mesh, bands at 11 k-points): 18 s on 4 vCPUs (Intel Xeon)."]}}